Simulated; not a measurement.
{"step": "SiI* + H* → HI* + Si*", "covered_by": "Si*, 12 in the cell, or 7.9 a nm²", "face": "TaSi₂(10-12)", "about": "Part of a network of reactions for the thermal atomic layer deposition of TaSi2 on itself. The slab was cut from the crystal at rev-vdW-DF2's lattice (a = 4.800, c = 6.586 Å), and is 7.6 Å thick, with its lowest 52% of atoms held and Si outermost. In rev-vdW-DF2 it had the lowest surface energy of 24 endings of 6 low-index faces that aren't polar, each in its smallest cell, at chemical potentials midway between those of the film's equilibria with its two neighbouring solids. In rev-vdW-DF2's tests of this slab with Cl, CO and an adatom, a finer k-mesh than the energies' moved an energy of adsorption by up to 0.009 eV (0.6%), a wider cell (where the site was the same) by 0.01 eV (0.7%), and more held layers by 0.06 eV (3.8%), where the percentages are of those energies' mean size.", "method": "Plane-wave PAW DFT in our DFT code. rev-vdW-DF2 made the structures and vibrations, from starts that learned potentials proposed, and r²SCAN+rVV10, optB88-vdW and RPBE are single points on those structures. optB88-vdW is close kin to rev-vdW-DF2, so their agreement shows little. RPBE has no dispersion, so it binds large fragments too weakly, to the slab and to each other. A star marks what is adsorbed. Energies are electronic, with no zero-point energy unless they say so. PET-MAD ran with D3 dispersion. The slab is Ta27Si60, with its lowest 45 atoms held, in a cell of 1.53 nm² by 25 Å, with a dipole correction. Its k-mesh is 2×2 shifted for structures and 3×3 shifted for energies, which are extrapolated from a Gaussian smearing of 0.2 eV. Each energy had a search for lower electronic states. rev-vdW-DF2's also tested for a magnet, and the other methods have spin only where it found one. In a bond or a structure the slab's atoms are marked (s) and the layer's (l), and z is from the slab's highest atom under the layer alone. Atoms count as bonded within 1.22 times the sum of their covalent radii plus 0.1 Å, and hollows of different stacking aren't told apart. Wavenumbers are with the slab held still, so by the reduced mass the stretch of a bond to one of its atoms is too low, by up to about half where that atom is much the lighter. The layer is held still too, so the stretch of a heavy atom's bond to one of its light atoms can be several times too low. The layer serves as the surface. Its atoms stay near their places in the lowest arrangement found in which all touch the slab, and none of the slab's moves by over about 1.8 Å. Each energy is taken against that layer alone. Whatever the equation names is added to the whole layer. Whether such a layer would form, or last at a process's temperature, isn't tested here. Each reactant and product is at its lowest found, in a cell of its own with the whole layer.", "the_layer_alone_in_rev-vdW-DF2": {"copies_by_their_bonds": {"Si to 2 Si and 2 Ta": 6, "Si to 2 Si and 1 Ta": 3, "Si to 3 Si and 1 Ta": 3}, "contacts_of_bonding_length_between_copies": {"Si–Si": 12}}, "search": "The learned potential PET-MAD began 18 scans and 40 guesses with the bonds half made, and refined the lowest. DFT tried 3 of its lowest paths, and a lower one may exist. Moves between sites are taken to be faster than the step.", "known_errors": ["Against 15 barriers of small molecules on Ru, Rh, Ir and NiAl, derived from measurements (three are those of functionals that match molecular beams, one of them RPBE), the mean absolute error was 0.41 eV (46% of the mean size) in rev-vdW-DF2, 0.50 (55%) in r²SCAN+rVV10, 0.35 (39%) in optB88-vdW and 0.16 (18%) in RPBE. On average rev-vdW-DF2 put the 7 from the gas 0.56 eV (77%) too low, the 5 splittings on the surface 0.29 eV (31%) too low and the 3 recombinations 0.28 eV (22%) too high. In rev-vdW-DF2, 29 differences between them of over 0.2 eV (0.87 on average) were 58% off, and 86% had the right sign. So rev-vdW-DF2 missed our pass mark (0.2 eV and 25%, with differences under 50% off and 85% right in sign). RPBE met it. Trends between faces are barely tested. No measured case had a halogen, a precursor or a large ligand, or was on Mo or a silicide.", "That check is of clean faces. Among spectators only two values were checked, water's binding among O on Ru and CO's barrier to burning among O on Rh (with 0.44 of a layer, against the measured 0.5), and the mean absolute error was 0.18 eV (20% of the mean size) in rev-vdW-DF2, 0.33 (37%) in r²SCAN+rVV10, 0.18 (21%) in optB88-vdW and 0.27 (30%) in RPBE. These are too few for a pass.", "A lower arrangement may exist. A fragment that is no step's reactant has seldom had such a start.", "Of 161 random states and tops on covered faces, a search twice as long from another seed found one lower by over 0.1 eV for 29 (18%), by 1.12 eV at most, and only a higher one for 25. It found one for 1 of the 2 that had none.", "In 14 random cases with no spin in the narrower cells, VASP's r²SCAN+rVV10 gave the saddles' heights over their two ends within 0.008 eV of this program's on average (1.0% of their mean size), and 0.04 eV at worst."], "outcome": "The top is a saddle that was converged on DFT's forces, with a negative curvature along its mode. DFT relaxations from its two sides gave the structures before and after it. Those could stop at 0.05 eV/Å, so either may be a shelf and no true minimum. The Si–I distance is already 3.40 Å in the minimum before this saddle, which is past what counts as a bond. DFT also followed that first stretch, and its top lies 0.44 eV lower in rev-vdW-DF2.", "top_above_the_reactants_eV": {"covered": {"rev-vdW-DF2": 1.04, "r²SCAN+rVV10": 1.36, "optB88-vdW": 1.04, "RPBE": 1.37, "range": "0.33 eV, 27% of their mean size (0.32 eV without RPBE)"}, "clean": {"rev-vdW-DF2": 1.82, "r²SCAN+rVV10": 2.1, "optB88-vdW": 1.78, "RPBE": 1.73}}, "top_above_the_products_eV": {"covered": {"rev-vdW-DF2": 0.05, "r²SCAN+rVV10": 0.09, "optB88-vdW": -0.02, "RPBE": 0.19, "range": "0.21 eV, of values near zero (0.11 eV without RPBE)"}, "clean": {"rev-vdW-DF2": 0.45, "r²SCAN+rVV10": 0.54, "optB88-vdW": 0.53, "RPBE": 0.51}}, "reaction_energy_eV": {"covered": {"rev-vdW-DF2": 0.99, "r²SCAN+rVV10": 1.27, "optB88-vdW": 1.06, "RPBE": 1.18, "range": "0.28 eV, 25% of their mean size (0.28 eV without RPBE)", "signs": "agree"}, "clean": {"rev-vdW-DF2": 1.37, "r²SCAN+rVV10": 1.57, "optB88-vdW": 1.25, "RPBE": 1.22}}, "rise_of_the_top_from_the_clean_face_eV": {"rev-vdW-DF2": -0.1, "r²SCAN+rVV10": -0.13, "optB88-vdW": -0.21, "RPBE": 0.15, "range": "0.36 eV, 244% of their mean size (0.11 eV without RPBE)", "signs": "differ, but only by RPBE's"}, "rates": {"about": "By transition-state theory, at kT/h over the highest in free energy of the top and the two sides, with no tunnelling, diffusion or count of equivalent paths. Where two fragments meet, a constant is per site, and is to be multiplied by both coverages. The adsorbate's atoms vibrate harmonically on a rigid slab, with imaginary modes and those under 50 cm⁻¹ raised to that, which understates the entropy of what is loosely bound. They leave out the layer's own vibrations and the entropy of its arrangements.", "°C": [200, 300, 400], "forward": {"rev-vdW-DF2_zero_point_change_to_the_top_eV": -0.12, "rev-vdW-DF2_prefactor_over_the_top_at_300_°C_per_s": "2.1e+13", "log10_rate_constant_per_s": {"rev-vdW-DF2": [3.4, 5.2, 6.5], "r²SCAN+rVV10": [-0.1, 2.4, 4.1], "optB88-vdW": [3.4, 5.2, 6.5], "RPBE": [-0.2, 2.3, 4.0], "range": [3.6, 2.9, 2.5], "range_without_RPBE": [3.5, 2.8, 2.4]}}, "backward": {"rev-vdW-DF2_zero_point_change_to_the_top_eV": -0.06, "rev-vdW-DF2_prefactor_over_the_top_at_300_°C_per_s": "1.3e+12", "log10_rate_constant_per_s": {"rev-vdW-DF2": [12.2, 12.2, 12.2], "r²SCAN+rVV10": [11.7, 11.8, 11.9], "optB88-vdW": [12.9, 12.8, 12.7], "RPBE": [10.7, 10.9, 11.1], "range": [2.2, 1.9, 1.6], "range_without_RPBE": [1.2, 1.0, 0.8]}}}, "in_rev-vdW-DF2": {"apart": {"SiI*": "Si to 3 Si", "H*": "H to 1 Si and 1 Ta", "HI*": "no bond to the slab", "Si*": "Si to 2 Si and 1 Ta"}, "along_the_path": {"before": {"eV_against_the_top_on_the_structures_mesh": -0.46, "parting_Si1–I2_Å": 3.4, "forming_I2–H3_Å": 3.17, "bonded": "Si to 3 Si; I to 1 Si; H to 1 Si"}, "top": {"eV_against_the_top_on_the_structures_mesh": 0.0, "parting_Si1–I2_Å": 3.74, "forming_I2–H3_Å": 2.0, "bonded": "Si to 3 Si; H to 1 Si"}, "after": {"eV_against_the_top_on_the_structures_mesh": -0.09, "parting_Si1–I2_Å": 4.05, "forming_I2–H3_Å": 1.68, "bonded": "Si to 3 Si"}}, "at_the_top": {"bonds_to_the_slab_Å": {"Si1–Si(l)": [2.38, 2.46, 2.52], "H3–Si(s)": [1.74]}, "own_bonds_Å": {"I2–H3": 2.0}, "bader_charge_e": -0.12, "bader_charges_e": {"Si1": 0.33, "I2": -0.28, "H3": -0.18}, "work_function_eV": {"the_layer_alone": 4.83, "with_it": 5.09}, "wavenumbers_cm-1": "256i 33 76 98 187 225 298 465 735", "structure_Å": "Si1 0.00 0.00 2.51; I2 -2.93 2.30 2.82; H3 -4.04 3.39 1.55; Si(l) -0.70 -1.00 0.46; Si(l) 1.83 -1.37 1.45; Si(l) 0.37 1.85 0.93; Si(s) -4.59 4.17 0.10"}}, "notes": ["The equation's Si* is a further atom on the whole layer, which is often bound more weakly than the layer's own, and its coverage isn't the layer's.", "On the clean face, the saddle's mode hardly changes the reacting Si–I or I–H distance, so it's mainly another motion, such as a turn, a slide or an approach to the slab."], "doubts": ["Some of these results are doubtful; see the notes after them."], "notes_on_the_results": {"doubts": ["SiI* moves distant atoms of the slab or the layer by up to 0.43 Å, so its energy may include a change of the face itself."]}, "run_times": ["a search for a fragment's layers with the learned potential PET-MAD (120 atoms): 3,167 s on 16 vCPUs (AMD EPYC).", "anneals by molecular dynamics, and relaxations with a learned potential, and not DFT (99 atoms): 112 s on one shared H100.", "relaxations with a learned potential, and not DFT (99 atoms): 1 s on one shared H100.", "rev-vdW-DF2 relaxation of a slab in our DFT code, 5 runs (99 atoms): 76 to 152 s each on 16 vCPUs (AMD EPYC).", "rev-vdW-DF2 single point on a slab in our DFT code, with a search for lower electronic states, 4 runs (99 to 102 atoms): 78 to 477 s each on 16 vCPUs (AMD EPYC, Intel Xeon).", "a search for a fragment's poses with the learned potential PET-MAD (101 atoms): 220 s on 16 vCPUs (Intel Xeon).", "a search for a step's saddles with the learned potential PET-MAD (102 atoms): 1,798 s on 16 vCPUs (Intel Xeon).", "rev-vdW-DF2 search for a saddle and its ends in our DFT code, with the learned potential PET-MAD choosing the steps, 2 runs (102 atoms): 1,079 to 1,276 s each on 16 vCPUs (AMD EPYC).", "r²SCAN+rVV10 single point on a slab in our DFT code, with a search for lower electronic states, 2 runs (99 to 102 atoms): 197 to 214 s each on 16 vCPUs (AMD EPYC).", "optB88-vdW single point on a slab in our DFT code, with a search for lower electronic states, 2 runs (99 to 102 atoms): 121 to 261 s each on 16 vCPUs (AMD EPYC, Intel Xeon).", "RPBE single point on a slab in our DFT code, with a search for lower electronic states, 2 runs (99 to 102 atoms): 75 to 129 s each on 16 vCPUs (Intel Xeon).", "rev-vdW-DF2 force constants of an adsorbate by finite differences in our DFT code (102 atoms): 515 s on 16 vCPUs (Intel Xeon)."]}